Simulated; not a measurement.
{"series": "Cu through openings in monolayer 1H-MoS₂", "what_changes": "the opening", "about": "These values are gathered from the members' own records, and the series may have further members that aren't given here. A pair of members is compared in the methods that have both. The methods disagree on it if two put it in opposite orders, each by more than any stated margin, and it's otherwise too close to tell if one is within that margin. Signs are counted likewise. A percentage is null where the mean size is within the margin. Agreement between methods doesn't show that they're right.", "quantities": [{"quantity": "the barrier for one neutral atom to pass through, from where it lands on the upper face (0 where it falls into the opening; a low one can hide a deep trap, as it leaves out the energy to get away), in eV", "methods_and_checks": ["Plane-wave PAW DFT in our DFT code, on a neutral, free-standing sheet. r²SCAN+rVV10 (in TaS₂ and NbS₂, rev-vdW-DF2) relaxed the minima and paths, which the learned potential PET-MAD-S 1.6 proposed, and the other functionals are single points at its structures. The barriers are unchecked, as we found no measured one for a metal's passage through a known opening. Against related measurements, mostly on supported sheets or bulk crystals, r²SCAN+rVV10 missed two of our marks. Taking a top under the free atom's energy plus 0.3 eV as passable, it gave 4 of 5 reported outcomes (3 of them inferred with DFT's help), but not the only one that was blocked, Au at bilayer silica. For K on graphene it gave a binding 46% (0.46 eV) stronger, and a height just over 7% lower, than those on graphite, against marks of 25% and 7%. It met our marks on 6 bond lengths in graphene's holes (1.2% off on average; 4 are EXAFS fits of N-doped carbon powders) and on adatoms' sites and magnetism (5 of 6 right, but not Co's site). The search can miss a lower path or minimum. A second one, with other random starts and twice the effort, moved 5 of 58 random cases' barriers by over 0.1 eV: one down by 0.4 eV (53%), and four up by 8 to 14%. Another learned potential led DFT to a barrier over 0.1 eV lower in 2 of 27 (by 4 to 5%), and to such a deeper minimum in 1 of 28 (by 7% of its binding). Cells about twice as large moved 10 barriers by 0.05 eV on average (1.5% of their mean, but 45% of the smallest), and their binding energies by up to 7%, though the cases that depend most on the k-mesh weren't among them. In 4 cases VASP, on the same structures, differed by up to 0.02 eV in the barrier (at most 8%) and up to 0.13 eV in the binding energy (29% of that one)."], "members": [{"member": "Nb in place of one Mo", "r²SCAN+rVV10": 4.81, "HSE06+rVV10": 5.03, "rev-vdW-DF2": 4.76, "RPBE": 5.09}, {"member": "O in place of both S atoms of one column", "r²SCAN+rVV10": 3.88, "HSE06+rVV10": 3.81, "rev-vdW-DF2": 3.94, "RPBE": 4.15}, {"member": "O in place of one S of the upper face", "r²SCAN+rVV10": 4.31, "HSE06+rVV10": 4.17, "rev-vdW-DF2": 4.41, "RPBE": 4.61}, {"member": "Re in place of one Mo", "note": "In r²SCAN+rVV10 the cell's moment is 2 μB at the upper landing and 0 at the top, so the barrier assumes that the spin changes freely on the way.", "r²SCAN+rVV10": 3.31, "HSE06+rVV10": 3.42, "rev-vdW-DF2": 3.34, "RPBE": 3.66}, {"member": "a 21.8° tilt boundary of pentagons and heptagons, with Mo–Mo bonds", "note": "In r²SCAN+rVV10 the opening holds the atom 2.1 eV more tightly than the perfect sheet does, so getting away costs more than passing.", "r²SCAN+rVV10": 1.14, "HSE06+rVV10": 1.14, "rev-vdW-DF2": 1.17, "RPBE": 1.31}, {"member": "a 21.8° tilt boundary of pentagons and heptagons, with S–S bonds", "note": "In r²SCAN+rVV10 the opening holds the atom 1.8 eV more tightly than the perfect sheet does, so getting away costs more than passing.", "r²SCAN+rVV10": 0.31, "HSE06+rVV10": 0.31, "rev-vdW-DF2": 0.27, "RPBE": 0.32}, {"member": "no defect", "r²SCAN+rVV10": 4.06, "HSE06+rVV10": 4.09, "rev-vdW-DF2": 4.16, "RPBE": 4.48}, {"member": "one Mo vacancy", "note": "From above the atom can stop at a height of 0.5 Å, but a way that never rises more than 0.1 eV above that leads on to a minimum that is 0.09 eV lower, in r²SCAN+rVV10 on the coarser k-mesh. So that minimum is taken as the landing. In r²SCAN+rVV10 the cell's moment is 1 μB at the upper landing and 3 at the top, so the barrier assumes that the spin changes freely on the way. In r²SCAN+rVV10 the opening holds the atom 3.9 eV more tightly than the perfect sheet does, so getting away costs more than passing. The top is a crossing of two electronic states, and not a smooth saddle. Other functionals would put that crossing elsewhere, so their single points there are probably too low.", "r²SCAN+rVV10": 0.1, "HSE06+rVV10": 0.0, "rev-vdW-DF2": 0.13, "RPBE": 0.11}, {"member": "one S vacancy in the upper face", "r²SCAN+rVV10": 4.88, "HSE06+rVV10": 5.11, "rev-vdW-DF2": 4.99, "RPBE": 5.24}, {"member": "two S vacancies, one in each face and as close as they can be", "r²SCAN+rVV10": 3.0, "HSE06+rVV10": 3.31, "rev-vdW-DF2": 3.05, "RPBE": 3.41}, {"member": "two neighbouring S vacancies in the upper face", "r²SCAN+rVV10": 3.72, "HSE06+rVV10": 3.95, "rev-vdW-DF2": 3.81, "RPBE": 3.98}, {"member": "a vacancy of one Mo and three of its S neighbours (cut from the upper face)", "note": "From above the atom relaxes as far as it does from below, so no barrier was found on the way in. What holds it back is the depth of its minimum. From below, another drop stopped further out, at a height of -2.3 Å and 1.8 eV higher in r²SCAN+rVV10, and the hop in from there wasn't climbed. In r²SCAN+rVV10 the opening holds the atom 2.5 eV more tightly than the perfect sheet does, so getting away costs more than passing.", "r²SCAN+rVV10": 0.0}, {"member": "two neighbouring empty S columns", "note": "In r²SCAN+rVV10 the opening holds the atom 1.7 eV more tightly than the perfect sheet does, so getting away costs more than passing.", "r²SCAN+rVV10": 1.51, "HSE06+rVV10": 1.57, "rev-vdW-DF2": 1.72, "RPBE": 1.9}, {"member": "three empty S columns about one ring", "note": "In r²SCAN+rVV10 the opening holds the atom 2.2 eV more tightly than the perfect sheet does, so getting away costs more than passing.", "r²SCAN+rVV10": 1.27, "HSE06+rVV10": 1.51, "rev-vdW-DF2": 1.31, "RPBE": 1.71}, {"member": "a vacancy of one Mo and all its six S neighbours", "note": "From above the atom relaxes as far as it does from below, so no barrier was found on the way in. What holds it back is the depth of its minimum. In r²SCAN+rVV10 the opening holds the atom 3.3 eV more tightly than the perfect sheet does, so getting away costs more than passing. ", "r²SCAN+rVV10": 0.0}], "agreement": {"margin": 0.1, "all methods": {"on_each_member's_sign": {"agree": 12, "disagree": 0, "too_close_to_tell": 1}, "on_each_pair's_order": {"agree": 74, "disagree": 1, "too_close_to_tell": 3}}, "HSE06+rVV10 against r²SCAN+rVV10": {"on_each_member's_sign": {"agree": 12, "disagree": 0, "too_close_to_tell": 1}, "on_each_pair's_order": {"agree": 74, "disagree": 1, "too_close_to_tell": 3}, "mean_difference": 0.0862, "mean_absolute_difference_as_percent_of_the_mean_size": 4.8, "mean_absolute_difference_in_changes_between_members_as_percent_of_their_mean_size": 8.8}, "rev-vdW-DF2 against r²SCAN+rVV10": {"on_each_member's_sign": {"agree": 12, "disagree": 0, "too_close_to_tell": 1}, "on_each_pair's_order": {"agree": 77, "disagree": 0, "too_close_to_tell": 1}, "mean_difference": 0.0585, "mean_absolute_difference_as_percent_of_the_mean_size": 2.6, "mean_absolute_difference_in_changes_between_members_as_percent_of_their_mean_size": 3.8}, "RPBE against r²SCAN+rVV10": {"on_each_member's_sign": {"agree": 12, "disagree": 0, "too_close_to_tell": 1}, "on_each_pair's_order": {"agree": 77, "disagree": 0, "too_close_to_tell": 1}, "mean_difference": 0.282, "mean_absolute_difference_as_percent_of_the_mean_size": 10.1, "mean_absolute_difference_in_changes_between_members_as_percent_of_their_mean_size": 8.0}}}, {"quantity": "the atom's binding energy in the deepest minimum that was found at the opening with the sheet's atoms in their places, from the free atom (positive where it binds), in eV", "methods_and_checks": ["Plane-wave PAW DFT in our DFT code, on a neutral, free-standing sheet. r²SCAN+rVV10 (in TaS₂ and NbS₂, rev-vdW-DF2) relaxed the minima and paths, which the learned potential PET-MAD-S 1.6 proposed, and the other functionals are single points at its structures. The barriers are unchecked, as we found no measured one for a metal's passage through a known opening. Against related measurements, mostly on supported sheets or bulk crystals, r²SCAN+rVV10 missed two of our marks. Taking a top under the free atom's energy plus 0.3 eV as passable, it gave 4 of 5 reported outcomes (3 of them inferred with DFT's help), but not the only one that was blocked, Au at bilayer silica. For K on graphene it gave a binding 46% (0.46 eV) stronger, and a height just over 7% lower, than those on graphite, against marks of 25% and 7%. It met our marks on 6 bond lengths in graphene's holes (1.2% off on average; 4 are EXAFS fits of N-doped carbon powders) and on adatoms' sites and magnetism (5 of 6 right, but not Co's site). The search can miss a lower path or minimum. A second one, with other random starts and twice the effort, moved 5 of 58 random cases' barriers by over 0.1 eV: one down by 0.4 eV (53%), and four up by 8 to 14%. Another learned potential led DFT to a barrier over 0.1 eV lower in 2 of 27 (by 4 to 5%), and to such a deeper minimum in 1 of 28 (by 7% of its binding). Cells about twice as large moved 10 barriers by 0.05 eV on average (1.5% of their mean, but 45% of the smallest), and their binding energies by up to 7%, though the cases that depend most on the k-mesh weren't among them. In 4 cases VASP, on the same structures, differed by up to 0.02 eV in the barrier (at most 8%) and up to 0.13 eV in the binding energy (29% of that one)."], "members": [{"member": "Nb in place of one Mo", "r²SCAN+rVV10": 3.53, "rev-vdW-DF2": 3.03, "RPBE": 2.47}, {"member": "O in place of both S atoms of one column", "note": "In r²SCAN+rVV10 a minimum away from the opening lies 0.15 eV deeper.", "r²SCAN+rVV10": 1.65, "HSE06+rVV10": 1.32, "rev-vdW-DF2": 1.22, "RPBE": 0.6}, {"member": "O in place of one S of the upper face", "r²SCAN+rVV10": 1.79, "HSE06+rVV10": 1.4, "rev-vdW-DF2": 1.34, "RPBE": 0.77}, {"member": "Re in place of one Mo", "r²SCAN+rVV10": 1.87, "HSE06+rVV10": 1.55, "rev-vdW-DF2": 1.41, "RPBE": 0.84}, {"member": "a 21.8° tilt boundary of pentagons and heptagons, with Mo–Mo bonds", "r²SCAN+rVV10": 3.89, "HSE06+rVV10": 3.56, "rev-vdW-DF2": 3.29, "RPBE": 2.59}, {"member": "a 21.8° tilt boundary of pentagons and heptagons, with S–S bonds", "r²SCAN+rVV10": 3.62, "HSE06+rVV10": 3.09, "rev-vdW-DF2": 3.16, "RPBE": 2.34}, {"member": "no defect", "r²SCAN+rVV10": 1.78, "HSE06+rVV10": 1.37, "rev-vdW-DF2": 1.36, "RPBE": 0.78}, {"member": "one Mo vacancy", "note": "The top is a crossing of two electronic states, and not a smooth saddle. Other functionals would put that crossing elsewhere, so their single points there are probably too low.", "r²SCAN+rVV10": 5.66, "HSE06+rVV10": 5.48, "rev-vdW-DF2": 4.65, "RPBE": 3.99}, {"member": "one S vacancy in the upper face", "HSE06+rVV10": 3.1, "rev-vdW-DF2": 2.88, "RPBE": 2.24}, {"member": "two S vacancies, one in each face and as close as they can be", "r²SCAN+rVV10": 3.13, "HSE06+rVV10": 2.97, "rev-vdW-DF2": 2.69, "RPBE": 2.08}, {"member": "two neighbouring S vacancies in the upper face", "r²SCAN+rVV10": 3.32, "HSE06+rVV10": 3.08, "rev-vdW-DF2": 2.94, "RPBE": 2.32}, {"member": "a vacancy of one Mo and three of its S neighbours (cut from the upper face)", "r²SCAN+rVV10": 4.25, "HSE06+rVV10": 3.72, "rev-vdW-DF2": 3.67, "RPBE": 3.11}, {"member": "two neighbouring empty S columns", "note": "In r²SCAN+rVV10 a minimum with an atom of the sheet out of its place lies 0.23 eV deeper.", "r²SCAN+rVV10": 3.52, "HSE06+rVV10": 3.35, "rev-vdW-DF2": 3.06, "RPBE": 2.45}, {"member": "three empty S columns about one ring", "r²SCAN+rVV10": 3.98, "HSE06+rVV10": 3.53, "rev-vdW-DF2": 3.77, "RPBE": 3.14}, {"member": "a vacancy of one Mo and all its six S neighbours", "r²SCAN+rVV10": 5.05, "HSE06+rVV10": 4.4, "rev-vdW-DF2": 4.73, "RPBE": 4.23}]}]}